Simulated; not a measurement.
{"material": "amorphous Al₆₆Li₃₄ oxide", "family": "silicate glasses and oxynitrides", "design": {"base": "Al", "second": "Li", "second_percent": 34, "third": null, "third_percent": 0, "fourth": null, "fourth_percent": 0, "nitrogen": 0}, "nominal_atomic_percent": {"Al": 30.56, "Li": 15.74, "O": 53.7}, "method": "One cell of this glass, which learned potentials quenched from the melt and DFT then relaxed. One cell's values scatter about the glass's. Springs kept the hot anions from pairing. So fast a quench leaves more disorder than a real glass has, and the composition may really crystallise or unmix. VASP then calculated the cells in r²SCAN+rVV10 at one k-point, without spin. A cell counts as relaxed if no force is over 0.15 eV/Å. A learned potential proposes how the ions follow a strain or a field, and directions in which it slides are pinned. That can leave one cell's modulus a fifth too high. The moduli are Voigt's averages, an upper bound. Neighbours are counted within 1.32 times the cation's usual distance to its three nearest anions, and their means are over the cations. The mean bond length averages each kind of bond's median. The formation energy is from the elements' crystals and molecules, whose runs had their own cutoff and k-meshes, with no correction. The electrons' responses are plain r²SCAN's. The spectrum is of independent electrons on a finer mesh, with the empty bands raised by HSE06's shift. Tauc's line is fitted where α is 30,000 to 200,000 per cm, and no gap is given where it ends well below the cells' lowest transitions. The index is at 633 nm, from ε∞ in a finite field, with that spectrum's dispersion.", "check_against_measurements": {"summary": "Against measurements on dense films and bulk glasses of oxides and oxynitrides, this method's mean error, and its root-mean-square error in a change, were: density 1% low and 5% (45 cases); Young's modulus 18% low and 21% (29 cases); index 1% high and 3% (34 cases); dielectric constant κ 3% low and 37% (76 cases); Tauc gap 13% low and 23% (31 cases, and 1 with no value). Over amorphous materials of all sorts, they were 1% high and 2% for 50 bond lengths, and 1% high and 13% for 53 coordination numbers. No formation energy or thermal conductivity was compared.", "properties": {"density": {"bar": "met", "least_change_taken_as_resolved": "12%"}, "Young's modulus": {"bar": "missed, with an error in a change of 21% (23% among films), against a bar of 11% and 64% for predicting no change", "least_change_taken_as_resolved": "26%"}, "refractive index": {"bar": "missed, with an error in a change of 4.1% among films, against a bar of 3.5% and 19% for predicting no change", "least_change_taken_as_resolved": "7%"}, "dielectric constant κ": {"bar": "missed, with an error in a change of 37% (45% among films), against a bar of 15% and 90% for predicting no change", "least_change_taken_as_resolved": "57%"}, "Tauc gap": {"bar": "missed, with an error in a change of 23%, against a bar of 9% and 39% for predicting no change", "least_change_taken_as_resolved": "26%"}, "mean bond length": {"bar": "missed, with an error in a change of 2.7% among films, against a bar of 2% and 22% for predicting no change", "least_change_taken_as_resolved": "4%"}, "mean coordination number": {"bar": "missed, with an error in a change of 13% (15% among films), against a bar of 10% and 69% for predicting no change", "least_change_taken_as_resolved": "17%"}}}, "atoms_in_the_cell": {"Al": 30, "Li": 16, "O": 53}, "density_g_per_cm3": 2.736, "youngs_modulus_gpa": 111.206, "mean_coordination": 4.13, "mean_bond_length_angstrom": 1.843, "formation_energy_ev_per_atom": -2.98, "static_dielectric_constant": 8.199, "refractive_index": 1.631, "tauc_gap_ev": 5.487, "bulk_modulus_gpa": 76.339, "shear_modulus_gpa": 44.227, "electronic_dielectric_constant": 2.619, "hse06_gap_between_levels_at_gamma_ev": 5.536, "failures": [], "structure_from_the_learned_potential": {"cubic_cell_side_angstrom": 10.229, "positions_angstrom": {"Al": [[2.229, 1.978, 1.089], [8.048, 6.023, 2.859], [4.39, 9.005, 0.592], [5.891, 2.154, 4.899], [6.655, 9.784, 6.134], [3.83, 2.816, 3.168], [1.592, 9.99, 10.046], [4.91, 0.575, 8.16], [9.357, 2.727, 7.584], [5.464, 9.484, 3.733], [6.32, 8.312, 9.013], [7.567, 2.938, 10.078], [7.811, 7.598, 5.201], [3.336, 5.636, 7.805], [1.81, 4.696, 4.912], [1.221, 0.4, 3.091], [8.769, 8.313, 0.869], [1.755, 7.097, 0.048], [0.2, 1.886, 4.972], [6.39, 5.814, 7.269], [4.72, 3.445, 9.98], [6.44, 2.803, 7.522], [6.914, 10.196, 0.865], [2.753, 8.405, 4.361], [0.229, 3.727, 9.915], [3.222, 0.812, 5.565], [0.452, 5.429, 7.583], [2.88, 6.026, 2.97], [6.589, 4.064, 2.413], [1.519, 8.154, 7.529]], "Li": [[5.414, 6.387, 4.544], [8.217, 4.438, 5.513], [0.387, 7.277, 5.168], [6.144, 7.172, 1.662], [10.024, 3.407, 2.807], [8.71, 7.75, 7.762], [0.392, 7.512, 2.804], [2.479, 4.463, 0.558], [4.297, 8.053, 6.623], [9.634, 10.144, 7.141], [9.456, 5.924, 0.255], [8.311, 0.244, 3.638], [2.083, 1.583, 8.202], [7.187, 5.465, 9.734], [9.266, 0.973, 1.608], [4.216, 6.102, 0.163]], "O": [[5.651, 9.056, 7.51], [9.431, 1.554, 6.323], [0.783, 5.366, 9.378], [6.74, 3.328, 5.842], [6.256, 5.767, 2.907], [5.472, 9.458, 1.978], [4.695, 6.203, 6.882], [3.89, 7.304, 3.569], [2.383, 8.172, 6.042], [5.25, 7.551, 0.041], [7.188, 6.912, 8.414], [7.891, 2.282, 8.459], [3.942, 9.743, 4.559], [1.569, 0.806, 5.041], [8.261, 8.973, 6.266], [8.807, 4.152, 10.224], [0.889, 9.489, 8.486], [0.593, 3.535, 4.64], [5.163, 2.262, 8.779], [2.025, 5.024, 6.697], [7.744, 9.072, 9.832], [0.123, 7.102, 7.128], [6.402, 4.415, 8.282], [6.056, 1.116, 6.789], [6.235, 3.955, 0.632], [9.87, 1.27, 3.418], [6.554, 0.517, 4.434], [2.683, 8.701, 0.407], [5.393, 10.063, 9.797], [4.092, 2.194, 4.944], [2.511, 7.086, 8.586], [6.234, 8.323, 4.809], [3.394, 0.568, 7.269], [2.713, 1.106, 9.876], [8.047, 6.744, 1.238], [1.408, 8.908, 3.382], [3.713, 4.708, 9.254], [7.539, 1.581, 0.919], [8.919, 7.147, 3.914], [3.181, 4.423, 3.717], [9.409, 4.395, 7.066], [7.285, 6.075, 5.794], [8.312, 4.285, 2.88], [5.652, 2.86, 3.218], [8.223, 9.522, 2.01], [2.621, 6.129, 1.255], [0.834, 0.484, 1.238], [1.433, 6.207, 4.011], [3.724, 3.127, 1.22], [1.056, 3.32, 1.142], [0.175, 7.689, 0.621], [0.507, 2.578, 8.653], [2.645, 1.497, 2.748]]}}, "structure_relaxed_by_dft": {"cubic_cell_side_angstrom": 10.239, "positions_angstrom": {"Al": [[2.23, 1.975, 1.093], [8.046, 6.024, 2.868], [4.392, 9.02, 0.591], [5.888, 2.159, 4.908], [6.66, 9.8, 6.138], [3.833, 2.817, 3.176], [1.596, 10.003, 10.054], [4.92, 0.577, 8.169], [9.368, 2.731, 7.587], [5.468, 9.497, 3.734], [6.324, 8.319, 9.02], [7.56, 2.952, 10.069], [7.823, 7.609, 5.217], [3.339, 5.633, 7.808], [1.811, 4.704, 4.912], [1.225, 0.405, 3.096], [8.776, 8.32, 0.87], [1.76, 7.098, 0.043], [0.199, 1.894, 4.977], [6.405, 5.805, 7.278], [4.717, 3.438, 9.995], [6.451, 2.802, 7.527], [6.92, 10.211, 0.852], [2.761, 8.412, 4.365], [0.224, 3.734, 9.926], [3.219, 0.807, 5.572], [0.45, 5.436, 7.592], [2.889, 6.031, 2.971], [6.592, 4.06, 2.416], [1.526, 8.16, 7.534]], "Li": [[5.42, 6.384, 4.565], [8.234, 4.444, 5.509], [0.388, 7.299, 5.168], [6.13, 7.192, 1.685], [10.03, 3.402, 2.805], [8.727, 7.784, 7.806], [0.391, 7.518, 2.808], [2.482, 4.463, 0.56], [4.305, 8.054, 6.627], [9.65, 10.158, 7.164], [9.464, 5.933, 0.257], [8.318, 0.243, 3.637], [2.092, 1.598, 8.212], [7.192, 5.483, 9.763], [9.277, 0.982, 1.603], [4.239, 6.092, 0.163]], "O": [[5.658, 9.072, 7.519], [9.437, 1.561, 6.324], [0.78, 5.379, 9.392], [6.737, 3.339, 5.847], [6.252, 5.763, 2.907], [5.478, 9.473, 1.977], [4.707, 6.199, 6.894], [3.9, 7.311, 3.576], [2.391, 8.184, 6.048], [5.252, 7.564, 0.041], [7.188, 6.916, 8.421], [7.905, 2.278, 8.458], [3.947, 9.752, 4.565], [1.567, 0.81, 5.044], [8.267, 8.987, 6.282], [8.81, 4.158, 10.231], [0.89, 9.488, 8.5], [0.593, 3.542, 4.643], [5.186, 2.258, 8.799], [2.023, 5.029, 6.703], [7.752, 9.071, 9.839], [0.127, 7.112, 7.136], [6.427, 4.409, 8.3], [6.061, 1.122, 6.793], [6.23, 3.958, 0.637], [9.884, 1.277, 3.419], [6.553, 0.522, 4.439], [2.687, 8.708, 0.396], [5.407, 10.069, 9.803], [4.091, 2.193, 4.953], [2.513, 7.083, 8.59], [6.25, 8.341, 4.812], [3.403, 0.571, 7.276], [2.724, 1.108, 9.889], [8.049, 6.752, 1.246], [1.417, 8.925, 3.389], [3.711, 4.693, 9.253], [7.542, 1.59, 0.898], [8.92, 7.154, 3.918], [3.182, 4.426, 3.717], [9.416, 4.402, 7.08], [7.289, 6.083, 5.798], [8.312, 4.285, 2.891], [5.655, 2.853, 3.22], [8.232, 9.541, 2.0], [2.636, 6.14, 1.252], [0.847, 0.488, 1.242], [1.443, 6.221, 4.016], [3.73, 3.126, 1.228], [1.057, 3.319, 1.138], [0.175, 7.692, 0.617], [0.504, 2.582, 8.663], [2.648, 1.5, 2.754]]}}, "run_times": ["melt and quench on the learned potential PET-MAD-S 1.6 (with VASP's single points, to correct its pressure), 6 runs (99 to 100 atoms): 3,180 to 6,664 s each on 4 vCPUs (AMD EPYC, Intel Xeon).", "r²SCAN+rVV10 relaxation in VASP, 6 runs (99 to 100 atoms): 237 to 460 s each on 16 vCPUs (AMD EPYC, Intel Xeon).", "r²SCAN response to a field in VASP, 4 runs (99 to 100 atoms): 668 to 732 s each on 16 vCPUs (AMD EPYC, Intel Xeon).", "r²SCAN+rVV10 force constants in VASP, 4 runs (99 to 100 atoms): 411 to 648 s each on 16 vCPUs (AMD EPYC, Intel Xeon).", "r²SCAN+rVV10 elastic constants in VASP, 6 runs (99 to 100 atoms): 568 to 1,520 s each on 16 vCPUs (AMD EPYC).", "HSE06 levels in VASP, 4 runs (99 to 100 atoms): 69 to 131 s each on 16 vCPUs (AMD EPYC, Intel Xeon).", "r²SCAN optical spectrum in VASP, 4 runs (99 to 100 atoms): 365 to 570 s each on 16 vCPUs (AMD EPYC, Intel Xeon)."]}